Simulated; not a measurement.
{"material": "amorphous SiO₂/largely crystalline HfO₂ with an oxide layer of 50% Gd and 50% Ho", "family": "dipole layers between amorphous silica and largely crystalline hafnia", "design": {"dopant": "Ho", "codopant": "Gd", "share": 50}, "added_cations_1e14_per_cm2": {"Gd": 3.63, "Ho": 3.63}, "method": "Learned potentials made this structure. NEP89 quenched the two films, and PET-MAD relaxed them, and then, with every mass set to 25 u, melted the middle of the stack at 5000 K, held it at 3200 K for 4.5 ps, cooled it to 1400 K in 9 ps and then to 100 K, and relaxed it. r²SCAN in VASP at 420 eV (PAW, Γ point, dipole correction) then relaxed it for up to 12 steps, towards 0.12 eV/Å. Atoms tagged 0 stayed where the potentials put them, and those tagged 2 moved as one body. A threshold shift is the vacuum step of a blank, which is the same stack with a layer of HfO₂, less this stack's. The learned potential is poor for open 4f shells, so it melted Y in place of Gd, and only the DFT relaxation tells the two apart. There Gd is trivalent, with its 4f electrons held in the core, so their levels are left out of the gap. The learned potential is poor for open 4f shells, so it melted Y in place of Ho, and only the DFT relaxation tells the two apart. There Ho is trivalent, with its 4f electrons held in the core, so their levels are left out of the gap. Our DFT code has no PAW file of Eu, Gd or Yb with 4f in the core, so VASP calculated these cells. The undoped ones are our DFT code's.", "check_against_measurements": "This method missed its check: for six elements, differences between mean shifts were 0.32 V off, where 0.25 was allowed and predicting no change gives 0.44. That supports a large change's direction, and not its size. The other quantities are unchecked. Measured with Gd alone, in other stacks: about −0.35 V from a cap of unknown dose, though +0.11 V without the gate's silicon overlayer (Caraveo-Frescas et al., Applied Physics Letters, 2012). No measured shift was compared for Ho.", "limits": "There is no silicon channel, gate metal or fixed charge, and the layer was put at the interface by hand. The potentials have no explicit long-range electrostatics. PET-MAD's energies favour large dipoles more than r²SCAN's do, so it probably exaggerates differences between layers. The slab's free faces can set its gap. The melt's height is fixed by an assumed volume for each oxide, which the added thickness mostly repeats.", "note": "This is one small glass. Its step scatters from glass to glass by 0.6 to 1.2 V, depending on the layer, so only the mean of many is a prediction. A state's shares are of its weight inside VASP's PAW spheres, and another division would give other shares.", "caution": "Some of these results are doubtful; see the notes after them.", "zero_of_the_shifts": "The blank only adds HfO₂ to HfO₂, which should shift nothing, yet its vacuum step lies 0.26 ± 0.05 V from that of the stack with no layer, for an unknown cause. So the zero of these shifts is unsure by about that much, and those from the blank were mostly more negative than the measured ones.", "threshold_shift_of_all_cells_V": {"mean": -0.358, "standard_error": 0.07, "cells": 127, "mean_from_the_stack_with_no_layer": -0.099}, "r2SCAN": {"vacuum_step_hafnia_less_silica_eV": -1.74, "slab_gap_eV": 3.86, "highest_filled_state_shares": {"Si": 0.01, "O": 0.87, "Hf": 0.03, "Gd": 0.06, "Ho": 0.04}, "lowest_empty_state_shares": {"Si": 0.0, "O": 0.14, "Hf": 0.86, "Gd": 0.0, "Ho": 0.0}, "threshold_shift_V": 0.367, "largest_force_left_eV_per_angstrom": 0.112, "dopants": {"Gd": {"effective_coordination_number": 5.07, "oxygen_bond_angstrom": 2.302, "share_of_its_oxygens_on_Si": 0.35, "share_of_its_oxygens_on_Hf": 0.65}, "Ho": {"effective_coordination_number": 5.07, "oxygen_bond_angstrom": 2.216, "share_of_its_oxygens_on_Si": 0.68, "share_of_its_oxygens_on_Hf": 0.23}}, "Si_O_Si_bridges": 41, "oxygens_on_one_Si": 14, "O_O_bonds": 0}, "structure_from_the_learned_potentials": {"cell_angstrom": [10.5, 10.5, 29.0], "elements": "Si Si Si O Si O Si O O O O Si Si Si Si O O Si O Si Si O O Si O Si O O Si O O Si O Si O Si Si O Si Si Si O O O O O O O O Si O O O O Si O O O O O O O O O O O O O O O O O O Hf Hf O O O O O O O O O Hf O O O O O O O O Hf O O O Hf O Hf O O Hf O Hf Hf Hf O O O Hf O O Hf Hf O O Hf O O Hf Hf O O O Hf Hf O O Hf Hf O Hf O O O O Hf Hf O O Hf O O Gd Gd O O O Gd O O O Ho O O O O Ho Gd O Ho Ho O", "tags": "10111100011101110101110110100110100001000111000001010100100100000101011121111211211122212221211122121122112222222211222211212111121121211212122111111111111111111111", "positions_angstrom": [[2.728, 6.51, 11.448], [4.583, 10.281, 6.127], [5.337, 5.832, 14.966], [0.878, 1.54, 11.368], [10.376, 9.092, 11.653], [8.459, 6.143, 9.728], [7.96, 3.932, 8.512], [3.571, 0.845, 5.369], [2.392, 4.998, 7.631], [2.817, 0.004, 12.522], [5.931, 6.643, 9.76], [6.73, 8.606, 15.252], [2.43, 1.911, 5.886], [3.587, 9.112, 13.07], [5.88, 2.556, 10.211], [3.004, 0.804, 9.92], [4.439, 0.126, 7.73], [4.306, 4.115, 12.697], [9.932, 1.533, 7.385], [7.263, 6.839, 10.719], [9.756, 1.346, 11.219], [7.625, 6.041, 12.088], [4.771, 2.489, 8.908], [2.05, 0.396, 11.153], [5.657, 9.593, 15.997], [3.667, 1.329, 8.531], [2.925, 6.592, 9.825], [2.744, 3.464, 5.458], [8.448, 7.494, 6.684], [9.701, 1.001, 16.009], [5.261, 3.267, 11.623], [3.612, 7.319, 6.414], [3.738, 5.324, 11.852], [7.721, 10.218, 5.945], [0.664, 5.128, 5.765], [2.115, 6.365, 8.462], [6.062, 6.389, 8.152], [9.313, 10.352, 11.75], [2.249, 4.91, 6.006], [8.604, 1.15, 8.239], [9.87, 1.815, 5.781], [7.285, 3.575, 10.121], [9.908, 7.852, 10.728], [7.306, 8.404, 10.995], [9.361, 3.34, 5.444], [0.924, 1.578, 5.316], [7.606, 2.42, 8.054], [9.434, 7.773, 7.962], [8.337, 8.736, 5.643], [9.766, 7.013, 9.337], [4.711, 6.505, 7.292], [6.348, 1.113, 10.694], [7.852, 10.403, 7.558], [10.44, 8.665, 13.183], [9.651, 4.77, 6.188], [9.295, 4.494, 7.76], [0.592, 6.203, 9.0], [6.132, 10.405, 5.6], [3.072, 6.178, 5.358], [9.228, 4.551, 13.838], [4.128, 8.732, 5.828], [7.008, 7.414, 7.378], [8.808, 6.131, 5.853], [6.715, 4.896, 8.142], [2.352, 7.602, 7.424], [1.28, 6.173, 12.032], [8.712, 0.802, 5.202], [1.163, 9.584, 10.798], [2.51, 1.845, 7.513], [9.203, 1.238, 9.718], [7.523, 2.418, 14.617], [3.321, 3.337, 13.651], [8.728, 1.646, 23.725], [3.562, 6.952, 19.549], [8.574, 10.222, 19.554], [3.01, 8.716, 14.565], [2.223, 5.327, 19.666], [8.697, 3.397, 21.77], [1.794, 1.747, 16.218], [9.82, 3.443, 17.852], [1.043, 8.632, 23.798], [4.732, 5.121, 20.09], [7.524, 5.391, 19.295], [1.561, 5.03, 16.468], [4.852, 5.135, 22.254], [8.731, 8.639, 23.734], [8.695, 10.386, 21.778], [0.201, 7.068, 15.136], [5.972, 3.388, 21.958], [3.482, 1.639, 23.737], [8.7, 6.897, 21.769], [6.038, 5.042, 16.19], [0.727, 6.891, 21.969], [3.313, 3.495, 19.643], [4.209, 9.888, 17.95], [10.249, 6.878, 18.251], [3.483, 8.63, 23.725], [7.441, 6.888, 23.351], [4.224, 1.663, 20.078], [10.108, 5.143, 22.256], [9.416, 1.618, 19.886], [9.913, 5.029, 20.093], [7.436, 3.392, 23.351], [3.448, 6.868, 21.777], [8.81, 6.88, 19.674], [6.024, 8.881, 18.051], [10.108, 8.638, 22.268], [3.442, 10.392, 21.78], [3.443, 3.379, 21.771], [3.481, 5.126, 23.731], [10.108, 1.64, 22.263], [1.041, 1.641, 23.793], [1.038, 5.141, 23.789], [7.439, 10.39, 23.359], [2.049, 7.108, 15.8], [2.258, 8.54, 19.984], [0.72, 3.39, 21.972], [2.192, 10.386, 23.368], [6.292, 8.636, 23.782], [0.721, 10.388, 21.985], [8.583, 3.482, 19.45], [5.858, 4.951, 18.174], [6.287, 5.139, 23.78], [1.608, 3.007, 18.73], [8.728, 5.147, 23.721], [0.791, 4.969, 18.281], [3.398, 10.314, 19.704], [4.786, 8.703, 20.116], [6.984, 3.13, 18.259], [2.191, 6.882, 23.361], [0.914, 8.674, 18.508], [5.172, 6.946, 18.161], [4.851, 1.64, 22.26], [1.683, 0.23, 18.718], [6.289, 1.645, 23.784], [9.959, 8.661, 20.171], [7.636, 8.278, 16.604], [4.859, 8.634, 22.258], [0.422, 1.502, 17.643], [5.967, 10.389, 21.974], [9.832, 10.024, 18.02], [2.192, 3.386, 23.359], [5.973, 6.885, 21.96], [7.5, 8.392, 19.437], [9.61, 2.551, 14.465], [3.37, 10.484, 16.025], [5.113, 9.553, 13.174], [3.307, 7.911, 12.035], [7.777, 9.324, 14.244], [9.717, 9.148, 15.573], [6.071, 7.236, 14.666], [2.382, 7.21, 17.827], [3.739, 5.946, 15.226], [6.899, 10.066, 12.153], [7.033, 0.19, 18.347], [1.31, 9.064, 16.5], [9.057, 2.357, 12.226], [4.177, 3.864, 17.889], [7.462, 3.948, 12.686], [6.641, 1.661, 16.485], [5.521, 4.798, 13.665], [3.197, 3.492, 15.842], [9.982, 6.422, 13.111], [4.605, 1.766, 15.996]]}, "structure_after_r2SCAN": {"cell_angstrom": [10.5, 10.5, 29.0], "elements": "Si Si Si O Si O Si O O O O Si Si Si Si O O Si O Si Si O O Si O Si O O Si O O Si O Si O Si Si O Si Si Si O O O O O O O O Si O O O O Si O O O O O O O O O O O O O O O O O O Hf Hf O O O O O O O O O Hf O O O O O O O O Hf O O O Hf O Hf O O Hf O Hf Hf Hf O O O Hf O O Hf Hf O O Hf O O Hf Hf O O O Hf Hf O O Hf Hf O Hf O O O O Hf Hf O O Hf O O Gd Gd O O O Gd O O O Ho O O O O Ho Gd O Ho Ho O", "tags": "10111100011101110101110110100110100001000111000001010100100100000101011121111211211122212221211122121122112222222211222211212111121121211212122111111111111111111111", "positions_angstrom": [[2.909, 6.452, 11.383], [4.583, 10.281, 6.127], [5.475, 5.781, 14.747], [0.958, 1.468, 11.368], [10.47, 9.052, 11.569], [8.477, 6.096, 9.701], [7.96, 3.932, 8.512], [3.571, 0.845, 5.369], [2.392, 4.998, 7.631], [2.858, -0.117, 12.483], [5.936, 6.622, 9.761], [6.831, 8.554, 14.942], [2.43, 1.911, 5.886], [3.767, 9.032, 12.9], [5.958, 2.495, 10.121], [3.073, 0.778, 9.925], [4.439, 0.126, 7.73], [4.406, 4.007, 12.543], [9.932, 1.533, 7.385], [7.283, 6.8, 10.694], [9.841, 1.307, 11.168], [7.642, 6.018, 12.059], [4.771, 2.489, 8.908], [2.112, 0.327, 11.118], [5.862, 9.618, 15.719], [3.667, 1.329, 8.531], [2.972, 6.563, 9.772], [2.744, 3.464, 5.458], [8.448, 7.494, 6.684], [9.625, 0.998, 15.907], [5.355, 3.09, 11.561], [3.612, 7.319, 6.414], [3.914, 5.231, 11.666], [7.721, 10.218, 5.945], [0.664, 5.128, 5.765], [2.115, 6.365, 8.462], [6.062, 6.389, 8.152], [9.394, 10.292, 11.63], [2.249, 4.91, 6.006], [8.604, 1.15, 8.239], [9.87, 1.815, 5.781], [7.341, 3.569, 10.107], [9.986, 7.752, 10.74], [7.407, 8.379, 10.861], [9.361, 3.34, 5.444], [0.924, 1.578, 5.316], [7.606, 2.42, 8.054], [9.434, 7.773, 7.962], [8.337, 8.736, 5.643], [9.771, 6.977, 9.313], [4.711, 6.505, 7.292], [6.494, 1.038, 10.467], [7.852, 10.403, 7.558], [10.603, 8.678, 13.101], [9.651, 4.77, 6.188], [9.295, 4.494, 7.76], [0.599, 6.175, 8.991], [6.132, 10.405, 5.6], [3.072, 6.178, 5.358], [9.349, 4.561, 13.667], [4.128, 8.732, 5.828], [7.008, 7.414, 7.378], [8.808, 6.131, 5.853], [6.715, 4.896, 8.142], [2.352, 7.602, 7.424], [1.505, 6.178, 12.098], [8.712, 0.802, 5.202], [1.236, 9.53, 10.676], [2.51, 1.845, 7.513], [9.274, 1.255, 9.683], [7.675, 2.459, 14.413], [3.342, 3.259, 13.431], [8.976, 1.547, 23.315], [3.764, 6.851, 19.179], [8.767, 10.099, 19.195], [3.219, 8.521, 14.356], [2.456, 5.211, 19.32], [8.946, 3.298, 21.361], [1.757, 1.698, 15.84], [10.012, 3.411, 17.496], [1.292, 8.533, 23.389], [4.962, 5.009, 19.719], [7.758, 5.29, 18.937], [1.667, 4.933, 16.118], [5.101, 5.035, 21.845], [8.98, 8.539, 23.325], [8.943, 10.286, 21.369], [0.294, 6.958, 14.919], [6.22, 3.288, 21.549], [3.73, 1.539, 23.327], [8.949, 6.797, 21.359], [6.35, 5.102, 15.917], [0.976, 6.791, 21.56], [3.537, 3.401, 19.246], [4.35, 9.713, 17.59], [10.445, 6.79, 17.885], [3.732, 8.53, 23.315], [7.69, 6.788, 22.941], [4.433, 1.564, 19.672], [10.356, 5.043, 21.846], [9.675, 1.513, 19.425], [10.143, 4.945, 19.718], [7.685, 3.293, 22.941], [3.697, 6.768, 21.367], [9.02, 6.784, 19.293], [6.2, 8.779, 17.739], [10.356, 8.538, 21.858], [3.691, 10.292, 21.37], [3.692, 3.279, 21.361], [3.73, 5.026, 23.321], [10.357, 1.54, 21.853], [1.29, 1.541, 23.383], [1.287, 5.041, 23.379], [7.688, 10.29, 22.949], [2.175, 6.99, 15.494], [2.488, 8.453, 19.623], [0.968, 3.29, 21.563], [2.441, 10.286, 22.958], [6.541, 8.536, 23.373], [0.97, 10.288, 21.575], [8.788, 3.405, 19.078], [6.084, 4.865, 17.843], [6.535, 5.039, 23.37], [1.833, 2.926, 18.335], [8.977, 5.047, 23.312], [0.998, 4.9, 17.954], [3.59, 10.225, 19.318], [5.013, 8.626, 19.74], [7.177, 3.036, 17.953], [2.44, 6.782, 22.952], [1.122, 8.563, 18.177], [5.358, 6.854, 17.847], [5.1, 1.54, 21.851], [1.88, 0.139, 18.331], [6.538, 1.546, 23.374], [10.186, 8.545, 19.802], [7.731, 8.156, 16.29], [5.108, 8.534, 21.848], [0.51, 1.42, 17.385], [6.216, 10.289, 21.564], [10.02, 9.86, 17.685], [2.44, 3.286, 22.95], [6.222, 6.785, 21.55], [7.725, 8.279, 19.072], [9.836, 2.599, 14.373], [3.436, 10.414, 15.714], [5.244, 9.615, 13.002], [3.589, 7.856, 11.834], [7.908, 9.229, 13.944], [9.812, 9.04, 15.353], [6.079, 7.231, 14.367], [2.538, 7.059, 17.509], [3.886, 5.822, 15.048], [7.021, 10.056, 11.95], [7.182, 0.076, 18.104], [1.482, 8.937, 16.187], [9.151, 2.316, 12.166], [4.399, 3.804, 17.51], [7.58, 3.888, 12.603], [6.774, 1.521, 16.182], [5.613, 4.668, 13.518], [3.251, 3.374, 15.577], [10.091, 6.392, 12.954], [4.676, 1.702, 15.708]]}, "notes_on_the_results": {"known_limit": "Where our DFT code holds a lanthanide's 4f shell in the core, it uses pslibrary's PAW files with an added f projector. That projector was set by agreement with VASP, so a repeat in VASP isn't wholly independent. "}, "run_times": ["melt and quench of 2 cells with the learned potential PET-MAD, 64 runs (164 atoms): 2,110 to 5,670 s each on 4 vCPUs (AMD EPYC, Intel Xeon).", "r²SCAN relaxation in VASP, 128 runs (164 atoms): 1,532 to 10,243 s each on 16 vCPUs (AMD EPYC, Intel Xeon).", "HSE06 single point in VASP, 4 runs (164 atoms): 1,679 to 2,540 s each on 16 vCPUs (AMD EPYC, Intel Xeon)."]}